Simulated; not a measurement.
{"step": "Ti(N(CH3)2)3(Cp)* → Ti(CH3NCH2)(N(CH3)2)2(Cp)* + H*", "covered_by": "H*, 24 in the cell, or 13.2 a nm²", "abbreviations": {"Cp": "cyclopentadienyl, C5H5"}, "face": "C54-TiSi₂(111)", "about": "Part of a network of reactions for the thermal atomic layer deposition of TiSi2 on itself. The slab was cut from the crystal at rev-vdW-DF2's lattice (a = 4.805, b = 8.267, c = 8.541 Å), and is 6.9 Å thick, with its lowest 42% of atoms held and Si outermost. In rev-vdW-DF2 it had the lowest surface energy of 26 endings of 9 low-index faces that aren't polar, each in its smallest cell, at chemical potentials midway between those of the film's equilibria with its two neighbouring solids. In rev-vdW-DF2's tests of this slab with Cl, CO and an adatom, a finer k-mesh than the energies' moved an energy of adsorption by up to 0.01 eV (1.1%), a wider cell (where the site was the same) by 0.006 eV (0.5%), and more held layers by 0.04 eV (3.5%), where the percentages are of those energies' mean size. The film is taken to be this form of the crystal, though it may grow in another, or be amorphous.", "method": "Plane-wave PAW DFT in our DFT code. rev-vdW-DF2 made the structures and vibrations, from starts that learned potentials proposed, and r²SCAN+rVV10, optB88-vdW and RPBE are single points on those structures. optB88-vdW is close kin to rev-vdW-DF2, so their agreement shows little. RPBE has no dispersion, so it binds large fragments too weakly, to the slab and to each other. A star marks what is adsorbed. Energies are electronic, with no zero-point energy unless they say so. PET-MAD ran with D3 dispersion. The slab is Ti32Si64, with its lowest 40 atoms held, in a cell of 1.82 nm² by 27.5 Å, with a dipole correction. Its k-mesh is 2×2 shifted for structures and 2×2 shifted for energies, which are extrapolated from a Gaussian smearing of 0.2 eV. Each energy had a search for lower electronic states. rev-vdW-DF2's also tested for a magnet, and the other methods have spin only where it found one. In a bond or a structure the slab's atoms are marked (s) and the layer's (l), and z is from the slab's highest atom under the layer alone. Atoms count as bonded within 1.22 times the sum of their covalent radii plus 0.1 Å, and hollows of different stacking aren't told apart. Wavenumbers are with the slab held still, so by the reduced mass the stretch of a bond to one of its atoms is too low, by up to about half where that atom is much the lighter. The layer is held still too, so the stretch of a heavy atom's bond to one of its light atoms can be several times too low. The layer's copies are spectators, and whatever the equation names is added to them. Every structure has that same count, which stay whole on the slab but are arranged anew, and its energy is taken against the layer alone, as its own search arranged it, which needn't be the lowest way. What is added can squeeze the spectators into the rest of a small cell, which can cost more than on a wide face at this coverage. Only a metal atom that is added, bare or in a complex, may bond to spectators, and not if one of its ligands is their like. Any other bond to one counts as another species, and so as another step. Whether such a layer would form, or last at a process's temperature, isn't tested here. Each reactant and product is at its lowest found, in a cell of its own with the whole layer. But Ti(N(CH3)2)3(Cp)* was sought by landing the free molecule, so a lower form may lie behind a barrier. A path may pass through such a form, and the values still count from the given one.", "the_layer_alone_in_rev-vdW-DF2": {"copies_by_their_bonds": {"H to 1 Si and 1 Ti": 18, "H to 1 Si": 5, "H to 1 Si and 2 Ti": 1}, "it_rebuilds_the_face": "It moves atoms of the slab by up to about 1.4 Å."}, "search": "The learned potential PET-MAD began 18 scans and 40 guesses with the bonds half made, tried tops in 96 further arrangements of the spectators, and refined the lowest. DFT tried 4 of its lowest paths, and a lower one may exist. Moves between sites, of the spectators too, are taken to be faster than the step.", "known_errors": ["Against 15 barriers of small molecules on Ru, Rh, Ir and NiAl, derived from measurements (three are those of functionals that match molecular beams, one of them RPBE), the mean absolute error was 0.41 eV (46% of the mean size) in rev-vdW-DF2, 0.50 (55%) in r²SCAN+rVV10, 0.35 (39%) in optB88-vdW and 0.16 (18%) in RPBE. On average rev-vdW-DF2 put the 7 from the gas 0.56 eV (77%) too low, the 5 splittings on the surface 0.29 eV (31%) too low and the 3 recombinations 0.28 eV (22%) too high. In rev-vdW-DF2, 29 differences between them of over 0.2 eV (0.87 on average) were 58% off, and 86% had the right sign. So rev-vdW-DF2 missed our pass mark (0.2 eV and 25%, with differences under 50% off and 85% right in sign). RPBE met it. Trends between faces are barely tested. No measured case had a halogen, a precursor or a large ligand, or was on Mo or a silicide.", "In all 26 whole reactions that were checked against tabulated enthalpies (of metal halides, carbonyls and RuO₄), all four methods put the way from the gaseous precursor to the film too far uphill, by a mean 1.6 to 1.9 eV a molecule (47% to 57% of the mean size). Their spread doesn't show this error, and how it's shared among the steps is unknown.", "That check is of clean faces. Among spectators only two values were checked, water's binding among O on Ru and CO's barrier to burning among O on Rh (with 0.44 of a layer, against the measured 0.5), and the mean absolute error was 0.18 eV (20% of the mean size) in rev-vdW-DF2, 0.33 (37%) in r²SCAN+rVV10, 0.18 (21%) in optB88-vdW and 0.27 (30%) in RPBE. These are too few for a pass.", "A lower arrangement may exist. A fragment that is no step's reactant has seldom had such a start.", "It found one for 1 of the 2 that had none.", "In 14 random cases with no spin in the narrower cells, VASP's r²SCAN+rVV10 gave the saddles' heights over their two ends within 0.008 eV of this program's on average (1.0% of their mean size), and 0.04 eV at worst."], "outcome": "On the lowest proposed path DFT found no saddle, and its products relaxed straight back to the reactants. The path may rise further, so the barrier is a lower bound for it. The top is no stationary point: DFT relaxed it with its reacting coordinates held where PET-MAD's path was highest, and with springs on any other bond within the adsorbate that was about to part.", "top_above_the_reactants_eV": {"covered": {"r²SCAN+rVV10": 1.13, "optB88-vdW": 1.13, "RPBE": 1.47}, "clean": {"rev-vdW-DF2": 1.11, "optB88-vdW": 1.13, "RPBE": 1.3}}, "top_above_the_free_molecule_eV": {"covered": {"optB88-vdW": 0.19, "RPBE": 1.89, "signs": "agree"}, "clean": {"rev-vdW-DF2": -0.13, "r²SCAN+rVV10": -0.24, "optB88-vdW": -0.25, "RPBE": 1.78}}, "rates": {"about": "By transition-state theory, at kT/h over the highest in free energy of the top and the two sides, with no tunnelling, diffusion or count of equivalent paths. Where two fragments meet, a constant is per site, and is to be multiplied by both coverages. The adsorbate's atoms vibrate harmonically on a rigid slab, with imaginary modes and those under 50 cm⁻¹ raised to that, which understates the entropy of what is loosely bound. They leave out the layer's own vibrations and the entropy of its arrangements. The products apart have no energy here, so no rise to them is counted.", "°C": [200, 300, 400], "forward": {"rev-vdW-DF2_zero_point_change_to_the_top_eV": -0.11, "rev-vdW-DF2_prefactor_over_the_top_at_300_°C_per_s": "2.1e+11", "log10_rate_constant_per_s": {"rev-vdW-DF2": [0.6, 2.5, 3.8], "r²SCAN+rVV10": [0.4, 2.3, 3.7], "optB88-vdW": [0.4, 2.3, 3.7], "RPBE": [-3.2, -0.6, 1.2], "range": [3.8, 3.1, 2.6], "range_without_RPBE": [0.2, 0.2, 0.1]}}, "from_the_gas": {"about": "Of an ideal gas that is trapped at every collision, and then either leaves or takes this step, on 15 sites a nm². It assumes a free way to where the path begins, which may be a ready hole in the layer, so the real chance may be orders of magnitude lower.", "collisions_per_site_and_s_at_10_Pa": [5200.0, 4700.0, 4300.0], "log10_chance_per_collision_if_the_way_in_is_free": {"rev-vdW-DF2": [-10.6, -9.8, -9.3], "r²SCAN+rVV10": [-10.5, -9.8, -9.3], "optB88-vdW": [-8.5, -8.1, -7.8], "RPBE": [-26.5, -23.0, -20.5], "range": [18.0, 14.9, 12.7], "range_without_RPBE": [2.1, 1.7, 1.5]}}}, "in_rev-vdW-DF2": {"apart": {"Ti(N(CH3)2)3(Cp)*": "it lies clear of the slab", "H*": "H to 1 Si"}, "along_the_path": {"before": {"eV_against_the_top_on_the_structures_mesh": -0.85, "parting_C11–H12_Å": 1.11, "bonded": "it lies clear of the slab"}, "top": {"eV_against_the_top_on_the_structures_mesh": 0.0, "parting_C11–H12_Å": 1.66, "bonded": "H to 1 Si"}}, "at_the_top": {"bonds_to_the_slab_Å": {"H12–Si(s)": [1.7]}, "own_bonds_Å": {"Ti1–N6": 1.93, "C2–N6": 1.45, "N6–C7": 1.45, "Ti1–N15": 2.12, "C11–N15": 1.34, "N15–C16": 1.47, "Ti1–N24": 1.91, "C20–N24": 1.45, "N24–C25": 1.46, "Ti1–C29": 2.36, "Ti1–C31": 2.35, "C29–C31": 1.42, "Ti1–C33": 2.37, "C31–C33": 1.42, "Ti1–C35": 2.43, "C33–C35": 1.42, "Ti1–C37": 2.41, "C29–C37": 1.42, "C35–C37": 1.41}, "bader_charge_e": 0.08, "bader_charges_e": {"Ti1": 1.88, "C2": 0.33, "N6": -1.08, "C7": 0.35, "C11": 0.5, "N15": -1.17, "C16": 0.3, "C20": 0.34, "N24": -1.08, "C25": 0.3, "C29": -0.15, "C31": -0.13, "C33": -0.14, "C35": -0.11, "C37": -0.14}, "work_function_eV": {"the_layer_alone": 4.69, "with_it": 3.56}, "wavenumbers_cm-1": "650i 29 35 43 55 66 73 78 85 120 124 134 153 157 173 193 201 204 213 221 227 234 254 255 273 284 301 334 349 360 384 386 412 546 553 558 562 599 600 791 799 802 833 836 886 895 911 922 939 948 990 1009 1019 1027 1036 1047 1056 1057 1062 1076 1096 1097 1107 1125 1131 1141 1186 1205 1226 1228 1252 1360 1364 1368 1380 1383 1387 1404 1406 1412 1422 1425 1429 1431 1432 1434 1440 1441 1450 1453 1456 1487 2851 2857 2872 2878 2890 2896 2902 2911 2924 2966 2967 2996 3016 3025 3033 3053 3118 3125 3126 3138 3149 3156", "to_the_nearest_spectators_Å": ["H38–H(l) 2.08", "H13–H(l) 2.21", "H23–H(l) 2.30"]}}, "notes": ["Ti(N(CH3)2)3(Cp)* is bound differently on the clean face (N to 1 Si), so the two faces' values are of unlike states.", "In RPBE the reactant lies above the free molecule at this structure, so barriers and rates from that state mean little there."], "doubts": ["Some of these results are doubtful; see the notes after them."], "notes_on_the_results": {"doubts": ["Ti(N(CH3)2)3(Cp)*, with the layer, moves an atom of the slab by about 1.33 Å, so it doesn't simply lie on the face as that was cut.", "H*, with the layer, moves an atom of the slab by about 1.39 Å, so it doesn't simply lie on the face as that was cut.", "The top, with the layer, moves an atom of the slab by about 1.45 Å, so it doesn't simply lie on the face as that was cut."]}, "run_times": ["a search for a fragment's layers with the learned potential PET-MAD (139 atoms): 2,913 s on 16 vCPUs (AMD EPYC).", "anneals by molecular dynamics, and relaxations with a learned potential, and not DFT (120 atoms): 164 s on one shared H100.", "relaxations with a learned potential, and not DFT (120 atoms): 1 s on one shared H100.", "rev-vdW-DF2 relaxation of a slab in our DFT code, 5 runs (120 atoms): 75 to 360 s each on 16 vCPUs (AMD EPYC, Intel Xeon).", "rev-vdW-DF2 single point on a slab in our DFT code, with a search for lower electronic states, 6 runs (120 to 158 atoms): 37 to 300 s each on 16 vCPUs (AMD EPYC, Intel Xeon).", "a search for a fragment's poses with the learned potential PET-MAD (134 atoms): 1,696 s on 16 vCPUs (AMD EPYC).", "a search for a step's saddles with the learned potential PET-MAD, 2 runs (134 to 158 atoms): 1,994 to 2,910 s each on 16 vCPUs (AMD EPYC).", "a search for a fragment's poses among spectators with the learned potential PET-MAD (158 atoms): 1,324 s on 16 vCPUs (AMD EPYC).", "rev-vdW-DF2 search for a saddle and its ends in our DFT code, with the learned potential PET-MAD choosing the steps (158 atoms): 4,579 s on 16 vCPUs (Intel Xeon).", "r²SCAN+rVV10 single point on a slab in our DFT code, with a search for lower electronic states, 3 runs (120 to 158 atoms): 116 to 333 s each on 16 vCPUs (AMD EPYC, Intel Xeon).", "optB88-vdW single point on a slab in our DFT code, with a search for lower electronic states, 3 runs (120 to 158 atoms): 54 to 79 s each on 16 vCPUs (Intel Xeon).", "RPBE single point on a slab in our DFT code, with a search for lower electronic states, 3 runs (120 to 158 atoms): 30 to 58 s each on 16 vCPUs (AMD EPYC, Intel Xeon).", "rev-vdW-DF2 force constants of an adsorbate by finite differences in our DFT code, 7 runs (158 atoms): 739 to 2,557 s each on 16 vCPUs (AMD EPYC, Intel Xeon)."]}